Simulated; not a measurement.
{"formula": "NaAlSeS", "space_group": "Cc", "property": "relaxed structure and formation energy", "method": {"name": "r²SCAN", "program": "dft", "known_error": "On compounds other than oxides and halides in our tests, it missed measured formation enthalpies by 0.06 eV per atom and volumes by 1.6% on average. Its competing phases and elements may have used any of our builds. Put on one zero, their energies agreed within 0.13 meV per atom in nine of ten, but about one magnetic run in fifty ended in another state."}, "notes": ["A learned potential took the relaxation's first steps, and DFT finished it. No distortion of lower symmetry was looked for, except any that an order of spins or orbitals brings, so the crystal may be unstable against one.", "The hull is built from a list of measured and predicted phases of these elements, in the same method. Most of those were relaxed by a learned potential and then loosely by DFT, which in a few left the potential's cell as it was.", "The formation energy is relative to bcc Na, fcc Al, trigonal Se and orthorhombic S₈.", "The gap in r²SCAN is typically 20 to 30% too narrow, by our tests."], "structure": {"cell": {"a": 9.081, "b": 9.151, "c": 6.397, "beta": 133.08}, "sites": [["Na", "4a", 0, 0.1329, 0], ["Al", "4a", 0.014, 0.3807, 0.4935], ["Se", "4a", 0.1664, 0.1546, 0.7417], ["S", "4a", 0.103, 0.4103, 0.2421]], "relaxed_in": "r²SCAN", "before_relaxation": {"source": "a calculated one from the Open Quantum Materials Database", "space_group": "Cc", "cell": {"a": 9.093, "b": 9.117, "c": 6.487, "beta": 132.13}, "sites": [["Na", "4a", 0, 0.1336, 0], ["Al", "4a", 0.0192, 0.3806, 0.4997], ["Se", "4a", 0.1725, 0.1543, 0.7489], ["S", "4a", 0.1073, 0.4104, 0.248]]}}, "values": {"formation_energy_eV_per_atom": -1.324, "energy_above_hull_meV_per_atom": 1, "cohesive_energy_eV_per_atom": 3.86, "band_gap_eV": 3.76, "gap_is_direct": false, "least_direct_gap_eV": 3.79, "density_g_per_cm3": 2.75, "volume_Å3_per_atom": 24.26, "magnetic_order": "none", "dimensions_of_bonding": 3, "is_polar": true, "nearest_neighbours_Å": {"Al–S": 2.25, "Al–Se": 2.39, "Na–S": 2.78}, "neighbours": {"Na": "2 S at 2.78 Å and 2 Se at 2.90 and 2.91 Å [NaS₂Se₂, with angles of 95 to 133°]", "Al": "2 S at 2.25 and 2.26 Å and 2 Se at 2.39 Å [AlS₂Se₂ tetrahedron, angles 103 to 120°]", "Se": "2 Al at 2.39 Å (118° apart) and 2 Na at 2.90 and 2.91 Å", "S": "2 Al at 2.25 and 2.26 Å (118° apart) and 2 Na at 2.78 Å"}, "shortest_distances_of_other_pairs_Å": {"Na–Al": 3.82, "Al–Al": 3.87, "Na–Na": 3.95}, "lowest_mixture_of_other_formulas": [{"formula": "NaAlS2", "space_group": "I-42d", "share_of_atoms": 0.5, "formation_energy_eV_per_atom": -1.421, "structure_is_from": "OQMD"}, {"formula": "NaAlSe2", "space_group": "I-42d", "share_of_atoms": 0.5, "formation_energy_eV_per_atom": -1.23, "structure_is_from": "our own calculations"}], "energy_above_that_mixture_meV_per_atom": 1}, "notes_on_the_results": {"notes": ["Through its 2 Se and 2 S, Na shares corners with 4 Na (Na–S/Se–Na 88 to 90°) and 8 Al. Through its 2 Se and 2 S, Al shares corners with 8 Na and 4 Al (Al–S/Se–Al 118°).", "Another structure of this formula, one from our own calculations in space group Pnma, lies 5 meV per atom below the crystal, which counts as a tie, and its volume is about 4% smaller.", "The relaxed crystal is itself among the listed phases, one from OQMD.", "No moments survive from a start with parallel spins.", "The band gap is indirect, from the zone-boundary point k = (0.5, 0.5, −0.5) to Γ. The least direct gap lies at Γ. Here k is in the reciprocal axes of the conventional cell."]}, "run_times": {"relaxation_and_ground_state": ["The learned potential PET-MAD, first guess at the structure, which DFT may not use (8 atoms): 13 s on 4 vCPUs (AMD EPYC).", "r²SCAN single point, 2 runs (8 atoms): 13 s (48 k-points, spin-polarised) and 18 s (192 k-points) on 4 vCPUs.", "r²SCAN relaxation (8 atoms, 48 k-points, 5 steps): 13 s on 4 vCPUs (Intel Xeon Platinum 8488C).", "r²SCAN single point with band energies, 2 runs (8 atoms, 48 k-points): 9 s (bands at 27 k-points) and 39 s (bands at 119 k-points) on 4 vCPUs.", "Together these used 7.0 vCPU-minutes."]}}